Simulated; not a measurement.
{"material": "amorphous SiO₂/largely crystalline HfO₂ with an oxide layer of 75% La and 25% Tc", "family": "dipole layers between amorphous silica and largely crystalline hafnia", "design": {"dopant": "La", "codopant": "Tc", "share": 25}, "added_cations_1e14_per_cm2": {"La": 5.44, "Tc": 1.81}, "method": "Learned potentials made this structure. NEP89 quenched the two films, and PET-MAD relaxed them, and then, with every mass set to 25 u, melted the middle of the stack at 5000 K, held it at 3200 K for 4.5 ps, cooled it to 1400 K in 9 ps and then to 100 K, and relaxed it. r²SCAN at 500 eV (PAW, Γ point, dipole correction) then relaxed it for up to 12 steps, towards 0.12 eV/Å. Atoms tagged 0 stayed where the potentials put them, and those tagged 2 moved as one body. The undoped stacks' and crystalline oxides' values were calculated beforehand in the DFT code, with the same PAW files. A threshold shift is the vacuum step of a blank, which is the same stack with a layer of HfO₂, less this stack's. In trials with Tc alone, no chain of bonds joined the silica to the hafnia in 8 of 11 cells. The shift of such a cell is that of two separate faces with the oxide between them, and not of a bonded gate stack.", "check_against_measurements": "This method missed its check: for six elements, differences between mean shifts were 0.32 V off, where 0.25 was allowed and predicting no change gives 0.44. That supports a large change's direction, and not its size. The other quantities are unchecked. No measured shift was compared for Tc.", "limits": "There is no silicon channel, gate metal or fixed charge, and the layer was put at the interface by hand. The potentials have no explicit long-range electrostatics. PET-MAD's energies favour large dipoles more than r²SCAN's do, so it probably exaggerates differences between layers. The slab's free faces can set its gap. The melt's height is fixed by an assumed volume for each oxide, which the added thickness mostly repeats.", "note": "This is one small glass. Its step scatters from glass to glass by 0.6 to 1.2 V, depending on the layer, so only the mean of many is a prediction. A state's shares are as the DFT code divides it among the atoms, and another division would give other shares.", "zero_of_the_shifts": "The blank only adds HfO₂ to HfO₂, which should shift nothing, yet its vacuum step lies 0.26 ± 0.05 V from that of the stack with no layer, for an unknown cause. So the zero of these shifts is unsure by about that much, and those from the blank were mostly more negative than the measured ones.", "threshold_shift_of_all_cells_V": {"mean": -0.511, "standard_error": 0.071, "cells": 113, "mean_from_the_stack_with_no_layer": -0.247}, "r2SCAN": {"vacuum_step_hafnia_less_silica_eV": -1.048, "slab_gap_eV": 0.693, "highest_filled_state_shares": {"Si": 0.01, "O": 0.92, "Hf": 0.03, "La": 0.04, "Tc": 0.0}, "lowest_empty_state_shares": {"Si": 0.01, "O": 0.49, "Hf": 0.0, "La": 0.01, "Tc": 0.49}, "threshold_shift_V": -0.579, "largest_force_left_eV_per_angstrom": 0.117, "dopants": {"La": {"effective_coordination_number": 5.11, "oxygen_bond_angstrom": 2.413, "share_of_its_oxygens_on_Si": 0.65, "share_of_its_oxygens_on_Hf": 0.31}, "Tc": {"effective_coordination_number": 3.88, "oxygen_bond_angstrom": 1.726, "share_of_its_oxygens_on_Si": 0.12, "share_of_its_oxygens_on_Hf": 0.25}}, "Si_O_Si_bridges": 39, "oxygens_on_one_Si": 18, "O_O_bonds": 0}, "structure_from_the_learned_potentials": {"cell_angstrom": [10.5, 10.5, 30.0], "elements": "Si Si O O Si O O Si O Si Si Si O O O O Si Si O O O O Si O O O O O Si O Si O O O O O Si O Si O Si O O O O O O O O O Si O Si Si Si Si O Si O O O O O Si Si O O O O O O Si O O O O O O Hf O O O O O Hf O O Hf O Hf O O Hf O O O Hf Hf O Hf Hf O O Hf O O O O Hf Hf O Hf Hf Hf O O O O Hf O O O O O O O Hf O Hf Hf O O Hf O O O O Hf Hf Hf O Hf O O O O O La O La O La O O O La O O O O La Tc O O La Tc O O", "tags": "100111101110010111010010101001011010100111000111111010001110000100111010112212212112222221111121121222211212222121211112221111112122212121211122111111111111111111111111", "positions_angstrom": [[4.692, 6.12, 17.142], [10.06, 7.42, 6.194], [2.42, 7.739, 7.333], [4.981, 4.002, 12.397], [7.597, 6.019, 16.576], [0.744, 3.598, 9.341], [6.622, 4.145, 10.435], [6.4, 3.985, 6.741], [7.667, 8.565, 12.199], [0.25, 1.212, 14.65], [6.445, 9.55, 12.129], [7.18, 6.887, 5.888], [9.618, 8.591, 7.246], [5.023, 8.762, 11.799], [2.889, 2.609, 8.257], [1.086, 8.964, 9.701], [1.783, 1.022, 12.147], [7.836, 3.741, 9.45], [6.654, 5.325, 5.798], [0.323, 4.622, 11.888], [2.307, 5.9, 5.537], [6.117, 7.909, 5.157], [5.212, 4.694, 10.95], [0.992, 3.598, 6.731], [4.1, 4.18, 9.912], [8.722, 7.001, 5.328], [0.68, 6.331, 10.0], [6.251, 1.048, 8.304], [8.091, 9.01, 7.611], [2.952, 0.948, 17.629], [3.432, 8.661, 8.183], [1.609, 0.82, 10.537], [7.713, 7.462, 17.347], [0.709, 1.144, 8.178], [8.089, 2.107, 9.634], [4.889, 4.062, 7.31], [0.135, 4.783, 10.296], [2.571, 5.163, 8.011], [4.986, 8.916, 5.782], [3.876, 8.047, 9.558], [1.494, 10.496, 9.154], [0.298, 8.007, 12.119], [0.806, 8.001, 5.29], [0.138, 6.085, 6.955], [6.625, 2.439, 6.16], [2.812, 10.415, 12.726], [6.527, 0.289, 10.925], [7.68, 4.669, 17.506], [9.3, 1.085, 15.376], [9.048, 4.671, 9.939], [4.174, 7.633, 11.062], [2.778, 10.134, 8.176], [1.13, 7.698, 10.788], [1.266, 2.675, 8.066], [3.678, 4.028, 8.377], [6.469, 0.862, 6.68], [5.056, 6.284, 11.091], [1.58, 6.164, 16.557], [0.075, 0.941, 17.818], [7.447, 4.266, 7.94], [7.717, 10.283, 6.624], [4.834, 8.659, 7.389], [3.55, 8.438, 5.096], [7.266, 0.663, 9.521], [1.484, 5.181, 6.785], [7.299, 7.582, 7.374], [0.379, 0.971, 13.0], [8.022, 9.762, 9.072], [0.688, 2.776, 14.955], [5.354, 0.035, 5.755], [2.628, 7.435, 11.582], [2.321, 7.546, 5.718], [2.567, 0.818, 21.213], [7.731, 2.474, 19.151], [3.658, 4.372, 24.853], [6.103, 7.866, 24.901], [7.77, 0.881, 21.225], [6.423, 6.114, 23.089], [7.54, 0.866, 23.369], [10.273, 4.387, 21.168], [3.702, 6.111, 22.893], [4.978, 4.898, 18.117], [10.493, 6.442, 19.723], [8.957, 9.614, 22.892], [7.54, 4.365, 23.375], [8.911, 7.866, 24.85], [3.657, 0.867, 24.844], [2.292, 7.863, 23.37], [6.098, 0.862, 24.894], [1.16, 4.527, 19.614], [10.316, 0.992, 20.729], [1.188, 0.071, 15.335], [9.064, 9.778, 20.729], [8.573, 5.811, 15.345], [8.905, 0.868, 24.845], [5.058, 0.871, 21.149], [1.478, 7.824, 19.306], [10.205, 6.114, 24.478], [3.233, 6.065, 16.488], [2.292, 4.365, 23.375], [4.956, 9.612, 24.472], [6.422, 2.616, 23.086], [1.177, 9.615, 23.091], [6.472, 4.168, 19.243], [10.171, 3.276, 19.024], [6.102, 4.361, 24.904], [1.185, 6.194, 14.975], [8.95, 2.619, 22.892], [4.954, 6.112, 24.48], [2.288, 0.866, 23.373], [3.701, 2.622, 22.894], [8.866, 5.992, 20.804], [7.543, 7.864, 23.374], [3.816, 2.617, 20.747], [1.172, 6.113, 23.084], [7.816, 9.768, 19.107], [5.179, 2.46, 19.202], [8.162, 7.946, 21.173], [9.152, 2.698, 20.697], [8.909, 4.372, 24.85], [3.704, 9.612, 22.888], [1.171, 2.614, 23.083], [5.299, 9.75, 19.227], [2.511, 7.868, 21.232], [2.529, 4.406, 21.276], [0.957, 4.915, 17.406], [1.326, 0.803, 19.314], [6.114, 10.443, 13.418], [10.204, 9.613, 24.48], [3.932, 6.088, 20.83], [0.853, 7.862, 24.9], [0.848, 0.866, 24.902], [4.954, 2.614, 24.479], [2.221, 2.686, 19.44], [0.852, 4.362, 24.901], [5.04, 4.42, 20.803], [3.661, 7.865, 24.843], [3.934, 9.604, 20.761], [10.202, 2.615, 24.477], [6.523, 8.028, 19.071], [2.541, 9.588, 19.264], [6.392, 0.893, 19.633], [6.428, 9.613, 23.081], [8.951, 6.116, 22.892], [3.934, 5.685, 14.008], [7.173, 6.135, 19.64], [3.732, 1.677, 15.081], [1.689, 8.684, 14.096], [2.536, 2.443, 12.374], [4.74, 1.574, 12.915], [5.784, 3.426, 14.761], [8.984, 7.121, 13.364], [5.914, 5.968, 15.919], [2.622, 6.084, 19.297], [7.732, 4.231, 21.164], [1.752, 4.314, 13.574], [1.214, 7.62, 17.271], [5.109, 7.738, 20.707], [5.024, 7.502, 17.87], [9.971, 8.546, 14.787], [9.664, 9.566, 16.76], [5.524, 4.991, 14.107], [0.002, 9.207, 19.482], [3.719, 9.431, 15.762], [9.618, 3.119, 16.85], [3.983, 0.518, 16.347], [5.597, 0.66, 16.87], [6.764, 5.811, 13.274]]}, "structure_after_r2SCAN": {"cell_angstrom": [10.5, 10.5, 30.0], "elements": "Si Si O O Si O O Si O Si Si Si O O O O Si Si O O O O Si O O O O O Si O Si O O O O O Si O Si O Si O O O O O O O O O Si O Si Si Si Si O Si O O O O O Si Si O O O O O O Si O O O O O O Hf O O O O O Hf O O Hf O Hf O O Hf O O O Hf Hf O Hf Hf O O Hf O O O O Hf Hf O Hf Hf Hf O O O O Hf O O O O O O O Hf O Hf Hf O O Hf O O O O Hf Hf Hf O Hf O O O O O La O La O La O O O La O O O O La Tc O O La Tc O O", "tags": "100111101110010111010010101001011010100111000111111010001110000100111010112212212112222221111121121222211212222121211112221111112122212121211122111111111111111111111111", "positions_angstrom": [[4.282, 6.334, 16.91], [10.06, 7.42, 6.194], [2.42, 7.739, 7.333], [5.06, 3.908, 12.402], [7.306, 6.226, 16.465], [0.754, 3.604, 9.348], [6.647, 4.282, 10.439], [6.4, 3.985, 6.741], [7.566, 8.476, 12.097], [-0.09, 1.309, 14.481], [6.4, 9.523, 12.095], [7.18, 6.887, 5.888], [9.618, 8.591, 7.246], [4.933, 8.804, 11.761], [2.889, 2.609, 8.257], [1.05, 8.972, 9.642], [1.639, 1.099, 12.094], [7.823, 3.777, 9.454], [6.654, 5.325, 5.798], [0.24, 4.688, 11.864], [2.307, 5.9, 5.537], [6.117, 7.909, 5.157], [5.198, 4.679, 10.973], [0.992, 3.598, 6.731], [4.125, 4.124, 9.914], [8.722, 7.001, 5.328], [0.68, 6.349, 9.961], [6.251, 1.048, 8.304], [8.091, 9.01, 7.611], [2.66, 1.249, 17.374], [3.432, 8.661, 8.183], [1.595, 0.821, 10.496], [7.393, 7.681, 17.166], [0.709, 1.144, 8.178], [8.041, 2.141, 9.673], [4.889, 4.062, 7.31], [0.127, 4.813, 10.263], [2.571, 5.163, 8.011], [4.986, 8.916, 5.782], [3.868, 7.987, 9.531], [1.477, 10.492, 9.124], [0.201, 8.086, 12.033], [0.806, 8.001, 5.29], [0.138, 6.085, 6.955], [6.625, 2.439, 6.16], [2.626, 10.487, 12.744], [6.489, 0.276, 10.903], [7.307, 4.887, 17.382], [8.904, 1.192, 15.064], [9.055, 4.706, 9.876], [4.094, 7.64, 11.062], [2.778, 10.134, 8.176], [1.077, 7.733, 10.748], [1.266, 2.675, 8.066], [3.678, 4.028, 8.377], [6.469, 0.862, 6.68], [4.89, 6.245, 11.175], [1.177, 6.333, 16.31], [-0.397, 1.123, 17.546], [7.447, 4.266, 7.94], [7.717, 10.283, 6.624], [4.834, 8.659, 7.389], [3.55, 8.438, 5.096], [7.263, 0.674, 9.522], [1.484, 5.181, 6.785], [7.299, 7.582, 7.374], [0.18, 1.122, 12.838], [8.034, 9.782, 9.068], [0.344, 2.849, 14.866], [5.354, 0.035, 5.755], [2.548, 7.515, 11.572], [2.321, 7.546, 5.718], [2.059, 1.046, 20.938], [7.274, 2.682, 18.87], [3.148, 4.604, 24.573], [5.594, 8.098, 24.62], [7.275, 1.107, 20.942], [5.914, 6.346, 22.808], [7.03, 1.098, 23.088], [9.764, 4.621, 20.874], [3.193, 6.343, 22.612], [4.525, 5.05, 17.79], [10.016, 6.662, 19.437], [8.447, 9.846, 22.612], [7.031, 4.598, 23.094], [8.401, 8.099, 24.569], [3.147, 1.099, 24.564], [1.782, 8.095, 23.09], [5.589, 1.094, 24.613], [0.686, 4.75, 19.342], [9.828, 1.207, 20.462], [0.814, 0.169, 15.196], [8.578, 10.016, 20.455], [8.243, 5.896, 15.229], [8.395, 1.1, 24.565], [4.549, 1.099, 20.839], [1.001, 8.057, 19.034], [9.695, 6.346, 24.197], [2.853, 6.354, 16.176], [1.782, 4.598, 23.094], [4.447, 9.844, 24.192], [5.912, 2.848, 22.806], [0.667, 9.847, 22.81], [5.998, 4.372, 19.011], [9.761, 3.416, 18.776], [5.593, 4.593, 24.624], [0.811, 6.292, 14.716], [8.441, 2.852, 22.612], [4.444, 6.345, 24.2], [1.779, 1.098, 23.093], [3.192, 2.854, 22.614], [8.382, 6.215, 20.526], [7.034, 8.096, 23.094], [3.341, 2.85, 20.481], [0.663, 6.346, 22.803], [7.351, 10.004, 18.829], [4.706, 2.714, 18.96], [7.644, 8.182, 20.859], [8.663, 2.908, 20.433], [8.399, 4.604, 24.57], [3.195, 9.844, 22.608], [0.662, 2.847, 22.803], [4.816, 9.937, 18.982], [1.996, 8.101, 20.938], [2.022, 4.651, 20.993], [0.576, 5.084, 17.149], [0.836, 1.057, 19.064], [6.065, 10.42, 13.386], [9.694, 9.846, 24.199], [3.434, 6.327, 20.568], [0.344, 8.094, 24.62], [0.338, 1.098, 24.622], [4.444, 2.847, 24.199], [1.78, 2.913, 19.158], [0.342, 4.594, 24.62], [4.54, 4.67, 20.532], [3.151, 8.097, 24.562], [3.431, 9.845, 20.484], [9.693, 2.847, 24.197], [6.09, 8.265, 18.896], [2.051, 9.84, 18.96], [5.903, 1.109, 19.313], [5.918, 9.845, 22.8], [8.441, 6.348, 22.612], [3.841, 5.381, 14.034], [6.654, 6.35, 19.406], [3.734, 1.986, 14.932], [1.447, 8.792, 14.096], [2.432, 2.499, 12.299], [4.623, 1.443, 12.722], [6.062, 3.551, 14.765], [8.953, 7.03, 13.216], [5.627, 6.152, 15.739], [2.169, 6.321, 18.998], [7.24, 4.446, 20.883], [1.588, 4.266, 13.594], [0.801, 7.801, 16.972], [4.612, 7.964, 20.461], [4.664, 7.699, 17.607], [9.667, 8.601, 14.604], [9.188, 9.697, 16.51], [5.52, 5.017, 14.114], [-0.488, 9.405, 19.215], [3.611, 9.786, 15.626], [9.126, 3.202, 16.634], [3.856, 0.85, 16.252], [5.437, 1.002, 16.939], [6.589, 5.896, 13.138]]}, "run_times": ["melt and quench of 2 cells with the learned potential PET-MAD, 64 runs (168 atoms): 2,134 to 11,784 s each on 4 vCPUs (AMD EPYC, Intel Xeon).", "r²SCAN relaxation, 128 runs (168 atoms): 155 to 1,141 s each on 16 vCPUs (AMD EPYC, Intel Xeon).", "HSE06 single point, 4 runs (168 atoms): 984 to 2,833 s each on 16 vCPUs (AMD EPYC, Intel Xeon)."]}